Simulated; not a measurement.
{"formula": "CsEuSiS4", "space_group": "P2_12_12_1", "property": "vacancy", "of": {"defect": "S vacancy", "site": ["S", "4a", 0.0674, 0.7514, 0.8569], "charge": 0}, "method": {"name": "r²SCAN+rVV10 supercell, relaxed in a fixed cell", "program": "dft", "known_error": "In 25 pure metals the vacancy's energy was 0.3 eV from the measured one on average and up to 1.1 eV off, and five vacancies other than O's in compounds with a gap were 0.2 to 1.1 eV too low; no alloy or metallic compound was checked, and of magnetic compounds only two oxides, whose O vacancies were 0.3 and 0.9 eV too high."}, "notes": ["It is in a ferromagnetic supercell of 112 atoms that repeats every 13.5 Å.", "Without a U, a semilocal functional misjudges the 4f shell of Eu. So a vacancy that changes the number of 4f electrons may be 1 eV or more off, and in an oxide one that adds to them is probably too cheap.", "In the compound the chemical potential of S is at most its element's, and wherever it is lower, the vacancy costs less by as much.", "This functional tends to spread electrons that may really be localised, with a distortion and a deep level, and no starting structure was made to localise a single one.", "Only the neutral defect was calculated, though in a crystal with a gap a charged one may cost less.", "An element's sites are numbered in the order in which the structure lists them.", "The remaining notes are on the crystal's structure and ground state.", "r²SCAN puts Eu's filled 4f levels too high, which narrows the gap of a compound of divalent Eu or closes it, and its volume can be 5% too small. It also binds trivalent Eu too weakly, by about 0.6 eV for each Eu atom beyond its usual error, in our test against measurement.", "Beside the open 4f shell of trivalent Ce, Eu or Yb, the gap in r²SCAN+rVV10 usually opens at the 4f levels, and was 4 to 8 times too narrow in our tests on five oxides.", "r²SCAN+rVV10 can choose the wrong magnetic order, or give one to a crystal that really has none."], "caution": "Some of these results are doubtful; see the notes after them.", "structure": {"cell": {"a": 6.466, "b": 6.761, "c": 17.56}, "sites": [["Cs", "4a", -0.0094, 0.0098, 0.0324], ["Eu", "4a", 0.2118, 0.529, 0.7254], ["Si", "4a", 0.2152, 0.0192, 0.3357], ["S", "4a", 0.0432, 0.5169, 0.0915], ["S", "4a", 0.0674, 0.7514, 0.8569], ["S", "4a", 0.1116, 0.2467, 0.8468], ["S", "4a", 0.113, 0.0689, 0.2223]], "relaxed_in": "r²SCAN+rVV10", "starting_structure": "a measured one from the Crystallography Open Database"}, "values": {"formation_energy_with_its_atom_put_in_its_element_eV": 0.22, "the_same_with_no_atom_moved_eV": 2.03, "element_as": "orthorhombic S₈ (space group Fddd)", "change_of_net_moment_muB": 2.0}, "ground_state": {"method": "r²SCAN+rVV10", "program": "dft", "energy_above_hull_meV_per_atom": 0, "magnetic_order": "ferromagnetic", "kind_of_order_is_decided_in_this_method": false}, "notes_on_the_results": {"notes": ["Of the sites that DFT relaxed, the cheapest is S2.", "Relaxing moves the nearest atom, Si, by 1.08 Å outwards. The distances that shorten by 0.4 Å or more, to under 3.6 Å, are 1 S–Si from 3.85 to 2.33 Å, 1 Eu–Si from 4.21 to 3.56 Å and 1 S–S from 3.83 to 3.40 Å.", "The crystal's gap in r²SCAN+rVV10 is 0.12 eV, and the vacancy leaves 2.0 electrons in the conduction band or near it. Electrons or holes crowd the band of so small a cell, and an estimate of that, 0.05 eV, has been taken off the energy. Even so, the vacancy's energy can lie 0.5 eV from a lone one's.", "A learned potential (PET-OMat) gave DFT its first guesses, and found no other low minimum by pushing the atoms around this vacancy. From the undistorted crystal, DFT reached the same energy. Also relaxed: S3, 0.38 eV higher (its largest move is Si's 0.57 Å and its highest filled level lies about 0.2 eV above the valence band); S4, 0.39 eV higher (its largest move is Eu's 0.63 Å, its shortest new contact is Eu–S at 3.31 Å and its highest filled level lies about 0.1 eV above the valence band); S1, 0.55 eV higher (its largest move is Eu's 0.50 Å, its shortest new contact is Eu–S at 3.44 Å and its highest filled level lies about 0.2 eV above the valence band).", "The remaining notes are on the crystal's structure and ground state.", "Learned potentials relaxed some other structures of this formula and put them higher, and DFT didn't calculate them, so one may still be lower.", "Its Eu has a moment of about 6 μB, which marks it as trivalent, or nearly so. The real trivalent ion has no moment in its ground state, since its orbital moment, which is left out here, cancels its spin. r²SCAN+rVV10 also puts its one empty majority-spin 4f level at or just above the Fermi level, which closes any real gap or makes it far too narrow.", "The magnetic order is undecided, since the lowest states are too close to rank with confidence."]}, "run_times": {"this_property": ["The learned potential PET-OMat, relaxations of a supercell with a vacancy (111 atoms, 4 defect positions): 75 s on 16 vCPUs (AMD EPYC).", "r²SCAN+rVV10 relaxation in a fixed cell, 9 runs (4 k-points, spin-polarised): from 3.1 min (112 atoms, 6 steps) to 6.3 min (111 atoms, 8 steps) on 16 vCPUs, summing to 42 min.", "r²SCAN+rVV10 single point, 15 runs (spin-polarised): from 35 s (28 atoms, 16 k-points) to 12 min (111 atoms, 3×3×3 k-mesh) on 16 vCPUs, summing to 39 min.", "Together these used 22 vCPU-hours.", "Its runs, timed or not, include those on the perfect crystal, but not any shared ones behind its element's energy."]}}